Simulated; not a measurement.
{"reaction": "[Ce(C₄H₄O₆)(H₂O)₆]²⁺ + e⁻ ⇌ [Ce(C₄H₄O₆)(H₂O)₆]⁺", "what": "Reduction of Ce(IV) with 1 × L-tartrate, at a net charge of +2, to Ce(III), with no proton", "ligand": {"name": "L-tartrate", "as_a_neutral_molecule": "C₄H₆O₆", "SMILES_without_its_movable_protons,_and_with_its_donors_numbered": "[O-:2]C(=[O:3])[C@H]([O-:1])[C@@H]([O-:6])C([O-:4])=[O:5]"}, "about": "An equilibrium in water at 25 °C and infinite dilution, of the sort that decides what wet etches, cleans and polishes dissolve and keep in solution. A complex here has one central atom, and is given in its lowest form found, with whatever number of bound waters that has. Ions and ligands are crossed to fill series, so many of these species would really precipitate, polymerise or react further, or form too slowly to be seen, and none of that is considered.", "series": ["Reduction of M(IV) with 1 × L-tartrate, at a net charge of +2, to M(III), with no proton", "Reduction of Ce(IV) with 1 × L, at a net charge of +2, to Ce(III), with no proton", "Reduction of Ce(IV) with n × L-tartrate, at a net charge of +4 − 2n, to Ce(III), with no proton", "Reduction of Ce(IV) with 1 × L-tartrate, at a net charge of q, to Ce(III), with no proton"], "method": {"solvent": "There are two models of the water, both inside a continuum. The fuller one gives each solute 12 explicit outer waters, beyond any that are bound to its centre. The other has no outer waters. The continuum has no hydrogen bonds, and hydrates small or highly charged ions too weakly, so without outer waters a reaction that neutralises charge is often too favourable by many powers of ten.", "structures": "The learned potential OrbMol-v2, with a cheap continuum and corrections from DFT, searched the number of bound waters, the donors, the protons' places, the shape and the conformation. The lowest forms were then relaxed in B3LYP-D4 by PySCF, in C-PCM water with SMD's radii, with def2-SVP on H to F, def2-TZVP on heavier atoms (less the main groups' f functions), and diffuse functions on N, chalcogens and halogens. They were ranked by their free energy in ωB97M-V, the main method, less 8 kJ/mol for each bound water, which is our estimate of its gain from outer waters. The lowest was given outer waters, as were any close second and any likely form with one or two more bound waters, which may last only among outer ones. The lowest of those was then taken, by that method and the potential's vibrations, or by DFT's own where those were in doubt. It's used in every method. The model with no outer waters uses the form from which that cluster was begun, which needn't be its own lowest. Except under its clusters, a species is described below as it is with no outer waters.", "outer_waters": "The learned potential searched about 250 arrangements of the outer waters on that form, and B3LYP-D4 relaxed the whole of the likeliest cluster in which the solute keeps its protons and ligands. Its vibrations are from one-sided differences of DFT's forces, less the potential's estimate of their anharmonic error. A solute X has the chemical potential of X(H₂O)₁₂, less that of (H₂O)₁₂ at a twelfth of the liquid's concentration. One minimum so stands for the liquid's many arrangements. Bound waters may come off as it relaxes, which leaves more than 12 outer ones, and those further ones are subtracted at water's own chemical potential. The solute's conformation isn't searched again among the waters, so it may keep an inner hydrogen bond that they would really open. A free ligand, or an ion with only water's ligands, usually has the mean of two or three independent searches. Any CCSD(T) value with outer waters is ωB97M-V's, plus what CCSD(T) changes in the reaction without them, in which each proton is for this counted as H₃O⁺ less H₂O. There is none if a species has another form among the waters.", "free_energies": "All methods share the terms for nuclear motion: a rigid rotor with B3LYP-D4's unscaled harmonic vibrations, from differences of its forces, with Grimme's free-rotor entropy for modes under about 100 cm⁻¹. Small imaginary wavenumbers, which waters' nearly free turns often give, count as real. The terms include the spin's multiplicity and the symmetry number, which for a complex and its clusters is that of its donors on the nearest ideal polyhedron, halved if it's chiral and its ligand isn't. A linear complex has the whole molecule's, if that is larger. Other forms, conformers and orbital degeneracy aren't counted. Solutes are at 1 mol/L, and water is the pure liquid.", "stand_ins": "So it searched again, with a closed-shell element standing in for the centre, for the forms and outer waters of [Ce(C₄H₄O₆)(H₂O)₆]²⁺, and for the forms and outer waters of [Ce(C₄H₄O₆)(H₂O)₆]⁺. DFT relaxed both results with the real element, and the second was taken if it was clearly lower or a new form.", "energies": "Final energies are single points by PySCF, in the def2-TZVPD basis with density fitting, in SMD's continuum of water at 25 °C, with SMD18's radii for Br and I and at least 2 Å for each metal. Elements past Kr have def2's scalar-relativistic core potentials, and there is no other relativity, no spin–orbit coupling and no counterpoise correction. The second continuum is C-PCM, with 1.2 times the van der Waals radii (1.32 Å for H, and at least 2.4 Å for metals) and no surface tensions. The values in a vacuum are on the same structures. There most ions with two or more negative charges don't bind their last electrons, which only the basis holds in. Ce has def2-TZVP, with no diffuse functions. Open shells are unrestricted. Several fillings of the centre's open shell were tried where its levels lie close. ", "water": "With outer waters, a water molecule's chemical potential is the step from (H₂O)₁₂ to (H₂O)₁₃, by the means of about 16 searches of each. Without them, it's that of one molecule in the continuum, at 55.34 mol/L.", "protons": "With outer waters, the proton's chemical potential is calculated, as the step from (H₂O)₁₂ to H⁺(H₂O)₁₂. Without them it isn't calculated: its hydration free energy is −1112.5 kJ/mol, which Tissandier and colleagues derived from measurements (as given by Kelly, Cramer and Truhlar, J. Phys. Chem. B 111, 408).", "electrons": "The electron is at the standard hydrogen electrode, with H₂ gas at 1 bar calculated in the same method.", "properties": "Charges, spins and Wiberg's bond orders are of ωB97M-V's orbitals in SMD, in intrinsic atomic orbitals that are built on the free atoms' Hartree–Fock orbitals. The frontier levels are that calculation's too, where the lowest empty one is often a diffuse state, and the dipole is about the centre of mass.", "tests": "Of 464 species that were searched again with twice the starts, 13 came out over 14 kJ/mol lower with outer waters, which is 2.5 powers of ten in a constant, and 13 as much higher. The largest fall was 25 kJ/mol. Of 925 searches of outer waters on ions that had several, 1 ended over 25 kJ/mol above their middle one, or the lower of two. Such a stray is left out, but wouldn't be noticed in a complex with a ligand, which nearly always has only one. In 189 reactions with no outer waters, ωB97M-V/def2-QZVPPD was 2.9 kJ/mol from the main method on average (4.2% of their free energies' mean size). In 189 reactions with no outer waters, ωB97M-V by Psi4 was 0.9 kJ/mol from the main method on average (1.3% of their free energies' mean size).", "runs": "The runs below include those on rival forms, whose warnings needn't apply to the forms that are used."}, "results": [{"model": "with 12 outer waters", "equation": "[Ce(C₄H₄O₆)(H₂O)₆]²⁺ + e⁻ ⇌ [Ce(C₄H₄O₆)(H₂O)₆]⁺", "known_error": "Against 76 potentials that were measured, or follow from measured constants, ωB97M-V's values with 12 outer waters were 0.20 V off on average (34% of their mean size), with a mean error of +0.12. The other methods' average misses were: PBE0-D3(BJ) 0.19, r²SCAN-D4 0.31, CCSD(T) 0.08 (on 12). Between like-charged cases that differ only in the ion or the ligand, the 104 changes were off by 35% of their measured mean size, and 96% of the 83 of 0.2 V or more had the right sign. Within one oxidation state, the 46 changes were off by 14% of their measured mean size, and 100% of the 35 of 0.2 V or more had the right sign. The check of ωB97M-V, whose marks were 0.3 V, 50% and 85%, was passed. For the 13 with this case's charges, the mean error was +0.08, with a standard deviation of 0.17. For the 3 with this ion, the mean error was +0.38. Too few have this ligand to give an error for those.", "scatter": "Independent searches of one solute's outer waters scatter by about 6 kJ/mol, which here is a standard deviation of about 0.08 in the value.", "standard potential against the hydrogen electrode, in V": {"ωB97M-V": 1.69, "PBE0-D3(BJ)": 1.63, "r²SCAN-D4": 0.62}, "agreement": "The 3 methods agree in sign, and span 1.07, or 63% of ωB97M-V's value. They share the structures and the model of the water, whose errors aren't in that spread."}, {"model": "with no outer waters", "equation": "[Ce(C₄H₄O₆)(H₂O)₆]²⁺ + e⁻ ⇌ [Ce(C₄H₄O₆)(H₂O)₆]⁺", "known_error": "Against 76 potentials that were measured, or follow from measured constants, ωB97M-V's values with no outer waters were 0.47 V off on average (83% of their mean size), with a mean error of +0.43. The other methods' average misses were: PBE0-D3(BJ) 0.36, r²SCAN-D4 0.27, LC-ωPBE-D3(BJ) 0.44, CCSD(T) 0.29 (on 12). Between like-charged cases that differ only in the ion or the ligand, the 104 changes were off by 29% of their measured mean size, and 99% of the 83 of 0.2 V or more had the right sign. Within one oxidation state, the 46 changes were off by 18% of their measured mean size, and 100% of the 35 of 0.2 V or more had the right sign. The check of ωB97M-V, whose marks were 0.3 V, 50% and 85%, was missed. For the 13 with this case's charges, the mean error was +0.54, with a standard deviation of 0.17. For the 3 with this ion, the mean error was +0.79. Too few have this ligand to give an error for those.", "standard potential against the hydrogen electrode, in V": {"ωB97M-V": 2.12, "PBE0-D3(BJ)": 1.89, "r²SCAN-D4": 0.97, "LC-ωPBE-D3(BJ)": 2.32}, "agreement": "The 4 methods agree in sign, and span 1.35, or 64% of ωB97M-V's value. They share the structures and the model of the water, whose errors aren't in that spread.", "in_another_continuum": {"ωB97M-V in C-PCM": 2.34}}], "free_energy's_parts_kJ_per_mol, with H₂ as the reductant": {"ωB97M-V energy in a vacuum": 438.8, "ωB97M-V SMD solvation": 499.5, "the protons' cited hydration": -1112.5, "B3LYP-D4 nuclear motion, with spin and symmetry": -30.6, "total with no outer waters": -204.8, "ωB97M-V change to the model with outer waters": 41.4, "total with 12 outer waters": -163.5}, "species": [{"species": "[Ce(C₄H₄O₆)(H₂O)₆]²⁺", "spin": "singlet", "coordination_number": 8, "shape": "square antiprismatic", "bonds_to_the_centre": [{"donor": "alcohol O of C₄H₄O₆", "B3LYP-D4_lengths_Å": [2.089], "ωB97M-V_bond_orders": [1.25]}, {"donor": "carboxyl O of C₄H₄O₆", "B3LYP-D4_lengths_Å": [2.334], "ωB97M-V_bond_orders": [0.61]}, {"donor": "H₂O", "B3LYP-D4_lengths_Å": [2.45, 2.492, 2.496, 2.509, 2.511, 2.54], "ωB97M-V_bond_orders": [0.42, 0.38, 0.38, 0.37, 0.36, 0.36]}], "ωB97M-V_charges_e": {"Ce": 1.47, "C₄H₄O₆": -0.73, "H₂O, on average": 0.21}, "the_ligands'_movable_protons_are_on": {"alcohol O": 1, "carboxyl O": 1}, "most_positive_proton": {"on": "O", "ωB97M-V_charge_e": 0.438, "B3LYP-D4_bond_length_Å": 0.971}, "ωB97M-V_levels_eV": {"highest filled": -10.11, "lowest empty": -2.134}, "ωB97M-V_dipole_D": 28.8, "ωB97M-V_SMD_solvation_energy_kJ_per_mol": -1032.1, "B3LYP-D4_zero_point_energy_kJ_per_mol": 619.5, "symmetry_number": 1, "searched": {"relaxations by the learned potential": 1008, "constitutions ranked by DFT": 128, "forms that DFT began to relax": 30}, "other_forms": [{"form": "[Ce(C₄H₄O₆)(H₂O)₇]²⁺", "spin": "singlet", "shape": "tricapped trigonal prismatic", "donors": {"carboxyl O of C₄H₄O₆": 1, "alcohol O of C₄H₄O₆": 1, "H₂O": 7}, "the_ligands'_movable_protons_are_on": {"alcohol O": 1, "carboxyl O": 1}, "free_energy_above_it_with_no_outer_waters_kJ_per_mol": {"ωB97M-V": 9.4, "PBE0-D3(BJ)": 15.1, "r²SCAN-D4": 7.2, "LC-ωPBE-D3(BJ)": 17.0}}, {"form": "[Ce(C₄H₄O₆)(H₂O)₆]²⁺", "spin": "singlet", "shape": "capped square antiprismatic", "donors": {"carboxyl O of C₄H₄O₆": 1, "alcohol OH of C₄H₄O₆": 1, "alcohol O of C₄H₄O₆": 1, "H₂O": 6}, "the_ligands'_movable_protons_are_on": {"alcohol O, bound to the centre": 1, "carboxyl O": 1}, "free_energy_above_it_with_no_outer_waters_kJ_per_mol": {"ωB97M-V": 6.9, "PBE0-D3(BJ)": 14.2, "r²SCAN-D4": 8.1, "LC-ωPBE-D3(BJ)": 11.9}}], "B3LYP-D4_harmonic_wavenumbers_cm⁻¹": "25 37 44 46 55 64 78 87 91 101 103 118 122 125 129 130 134 145 150 152 172 179 204 223 226 230 237 249 268 270 284 318 322 323 327 333 343 368 388 409 456 463 469 475 478 487 501 518 541 556 600 627 652 752 763 817 848 954 1078 1101 1116 1182 1242 1260 1302 1324 1354 1384 1410 1558 1561 1562 1563 1564 1572 1658 1739 3028 3071 3389 3681 3695 3738 3740 3741 3743 3745 3796 3819 3821 3823 3824 3827", "B3LYP-D4_atoms_Å": "Ce 0.000 0.000 0.000; O 0.742 -0.342 2.186; C -0.069 -0.810 3.071; O 0.170 -0.931 4.275; C -1.429 -1.244 2.495; O -1.540 -0.740 1.202; C -2.614 -0.873 3.418; O -2.673 -1.744 4.521; C -2.642 0.602 3.831; O -2.257 1.521 3.127; O -3.180 0.796 5.023; H -1.424 -2.350 2.471; H -3.537 -1.024 2.832; O -0.629 2.116 1.064; O 1.555 -1.946 -0.074; O -1.589 1.180 -1.521; O 2.203 1.171 0.274; O 1.109 0.179 -2.278; O -0.951 -1.808 -1.460; H -1.821 -1.692 4.990; H -3.216 1.753 5.220; H -1.274 1.917 1.787; H -1.017 2.821 0.523; H 2.413 -1.825 0.365; H 1.749 -2.320 -0.949; H -2.391 1.526 -1.096; H -1.895 0.654 -2.278; H 2.436 1.821 -0.408; H 2.345 1.613 1.127; H 2.075 0.069 -2.270; H 0.945 1.016 -2.743; H -0.757 -1.717 -2.407; H -1.912 -1.934 -1.394", "forms_compared_with_outer_waters": {"about": "Each is from its own search, and as DFT left it. Their free energies are by ωB97M-V and the learned potential's vibrations, and are unsure by about 10 kJ/mol. ", "forms": [{"form": "[Ce(C₄H₄O₆)(H₂O)₆]²⁺", "spin": "singlet", "shape": "square antiprismatic", "donors": {"carboxyl O of C₄H₄O₆": 1, "alcohol O of C₄H₄O₆": 1, "H₂O": 6}, "the_ligands'_movable_protons_are_on": {"alcohol O": 1, "carboxyl O": 1}, "free_energy_kJ_per_mol": 0}, {"form": "[Ce(C₄H₄O₆)(H₂O)₇]²⁺", "spin": "singlet", "shape": "capped square antiprismatic", "donors": {"carboxyl O of C₄H₄O₆": 1, "alcohol O of C₄H₄O₆": 1, "H₂O": 7}, "the_ligands'_movable_protons_are_on": {"alcohol O": 1, "carboxyl O": 1}, "free_energy_kJ_per_mol": 8}]}, "its_clusters_with_outer_waters": [{"hydrogen_bonds_given_to_the_outer_waters": 11, "hydrogen_bonds_taken_from_them": 6, "ωB97M-V_charge_on_them_e": 0.61, "B3LYP-D4_bonds_to_the_centre_Å": {"alcohol O of C₄H₄O₆": [2.1], "carboxyl O of C₄H₄O₆": [2.363], "H₂O": [2.418, 2.441, 2.528, 2.543, 2.544, 2.559]}, "ωB97M-V_chemical_potential_less_that_with_no_outer_waters_kJ_per_mol": -33.4}], "the_first_cluster's_B3LYP-D4_atoms_Å": "Ce 0.000 0.000 0.000; O 0.567 -0.099 2.292; C -0.313 -0.449 3.156; O -0.144 -0.483 4.383; C -1.670 -0.859 2.541; O -1.634 -0.579 1.185; C -2.883 -0.189 3.262; O -2.907 -0.543 4.621; C -2.861 1.319 3.027; O -3.277 1.797 1.963; O -2.326 2.023 3.977; H -1.788 -1.944 2.720; H -3.796 -0.572 2.786; O -0.793 2.292 0.716; O 1.623 -1.790 0.085; O -1.611 0.928 -1.735; O 2.010 1.521 0.439; O 1.259 0.370 -2.179; O -0.914 -1.915 -1.208; H -1.987 -0.496 4.957; H -2.208 3.028 3.738; H -1.719 2.244 1.021; H -0.796 2.898 -0.075; H 2.515 -1.445 0.336; H 1.754 -2.286 -0.771; H -2.528 0.887 -1.344; H -1.628 0.360 -2.522; H 2.081 2.149 -0.320; H 1.854 2.087 1.236; H 2.173 -0.018 -2.199; H 1.405 1.346 -2.257; H -0.681 -1.899 -2.169; H -1.907 -1.968 -1.147; O 1.754 3.022 -1.850; H 2.341 3.590 -2.371; H 0.871 3.459 -1.829; O -1.933 4.488 3.454; H -1.008 4.562 3.170; H -2.480 4.680 2.646; O 2.162 -2.968 -2.292; H 1.445 -2.680 -2.892; H 2.865 -2.297 -2.430; O 3.940 -0.406 0.481; H 4.611 -0.403 1.180; H 3.395 0.408 0.598; O -3.970 0.715 -0.475; H -4.757 1.194 -0.776; H -3.795 1.023 0.446; O 0.096 -1.602 -3.701; H -0.346 -1.493 -4.556; H 0.451 -0.723 -3.443; O -0.876 3.623 -1.602; H -1.272 2.798 -1.951; H -1.596 4.296 -1.565; O 3.768 -0.704 -2.223; H 4.060 -0.586 -1.289; H 4.448 -0.295 -2.780; O -3.586 -1.996 -0.920; H -4.084 -2.263 -1.708; H -3.832 -1.055 -0.762; O -2.910 5.431 -1.213; H -2.639 6.364 -1.209; H -3.652 5.391 -1.839; O 1.140 3.119 2.491; H 1.371 4.050 2.352; H 0.311 2.980 1.979; O -3.644 4.581 1.382; H -3.612 3.605 1.412; H -3.376 4.839 0.474"}, {"species": "[Ce(C₄H₄O₆)(H₂O)₆]⁺", "spin": "doublet", "spins_tried": ["doublet"], "ωB97M-V_⟨S²⟩": 0.75, "coordination_number": 8, "shape": "dodecahedral", "bonds_to_the_centre": [{"donor": "carboxyl O of C₄H₄O₆", "B3LYP-D4_lengths_Å": [2.442, 2.473], "ωB97M-V_bond_orders": [0.44, 0.4]}, {"donor": "H₂O", "B3LYP-D4_lengths_Å": [2.575, 2.587, 2.594, 2.599, 2.601, 2.605], "ωB97M-V_bond_orders": [0.3, 0.31, 0.29, 0.3, 0.29, 0.29]}], "ωB97M-V_charges_e": {"Ce": 1.48, "C₄H₄O₆": -1.35, "H₂O, on average": 0.14}, "ωB97M-V_spin_on_the_centre": 1.01, "the_ligands'_movable_protons_are_on": {"alcohol O": 2}, "most_positive_proton": {"on": "O", "ωB97M-V_charge_e": 0.43, "B3LYP-D4_bond_length_Å": 0.971}, "ωB97M-V_levels_eV": {"highest filled": -8.999, "lowest empty": 0.34}, "ωB97M-V_dipole_D": 25.9, "ωB97M-V_SMD_solvation_energy_kJ_per_mol": -532.6, "B3LYP-D4_zero_point_energy_kJ_per_mol": 613.2, "symmetry_number": 1, "searched": {"relaxations by the learned potential": 1032, "constitutions ranked by DFT": 144, "forms that DFT began to relax": 36}, "other_forms": [{"form": "[Ce(C₄H₄O₆)(H₂O)₅]⁺", "spin": "doublet", "shape": "dodecahedral", "donors": {"carboxyl O of C₄H₄O₆": 2, "alcohol OH of C₄H₄O₆": 1, "H₂O": 5}, "the_ligands'_movable_protons_are_on": {"alcohol O, bound to the centre": 1, "alcohol O": 1}, "free_energy_above_it_with_no_outer_waters_kJ_per_mol": {"ωB97M-V": 1.2, "PBE0-D3(BJ)": 0.3, "r²SCAN-D4": 6.3, "LC-ωPBE-D3(BJ)": -5.5}}], "B3LYP-D4_harmonic_wavenumbers_cm⁻¹": "7 24 32 46 50 65 70 80 84 88 90 98 103 112 115 120 121 139 148 166 184 189 196 207 213 226 232 237 245 249 253 266 270 274 276 284 296 300 318 334 363 374 384 386 400 402 462 465 515 568 697 718 755 795 810 830 947 949 1034 1095 1108 1197 1226 1255 1335 1360 1369 1453 1461 1563 1564 1565 1568 1579 1584 1597 1610 3054 3098 3361 3405 3699 3754 3756 3757 3759 3760 3804 3806 3834 3836 3837 3839", "B3LYP-D4_atoms_Å": "Ce 0.000 0.000 0.000; O 0.959 -1.176 -1.913; C 2.181 -1.156 -2.285; O 3.119 -1.693 -1.662; C 2.478 -0.338 -3.547; O 3.579 -0.904 -4.231; C 2.795 1.146 -3.188; O 3.027 1.872 -4.379; C 1.666 1.767 -2.358; O 1.637 1.476 -1.121; O 0.817 2.468 -2.951; H 1.577 -0.345 -4.184; H 3.723 1.159 -2.598; O 0.735 1.419 2.019; O -0.554 -2.048 1.492; O -1.923 -1.317 -1.163; O 2.216 -1.034 0.882; O -1.296 1.796 -1.337; O -2.185 0.558 1.296; H 3.765 -0.348 -5.004; H 2.170 2.237 -4.664; H 1.675 1.658 2.047; H 0.254 2.249 2.171; H 0.000 -2.177 2.278; H -1.469 -2.149 1.799; H -1.871 -1.317 -2.132; H -2.815 -0.995 -0.954; H 2.673 -1.384 0.079; H 2.832 -0.398 1.276; H -0.664 2.172 -1.999; H -2.055 1.466 -1.843; H -2.151 0.418 2.256; H -2.510 1.465 1.181", "forms_compared_with_outer_waters": {"about": "Each is from its own search, and as DFT left it. Their free energies are by ωB97M-V and the learned potential's vibrations, and are unsure by about 10 kJ/mol. ", "forms": [{"form": "[Ce(C₄H₄O₆)(H₂O)₆]⁺", "spin": "doublet", "shape": "dodecahedral", "donors": {"carboxyl O of C₄H₄O₆": 2, "H₂O": 6}, "the_ligands'_movable_protons_are_on": {"alcohol O": 2}, "free_energy_kJ_per_mol": 0}, {"form": "[Ce(C₄H₄O₆)(H₂O)₇]⁺", "spin": "doublet", "shape": "capped square antiprismatic", "donors": {"carboxyl O of C₄H₄O₆": 2, "H₂O": 7}, "the_ligands'_movable_protons_are_on": {"alcohol O": 2}, "free_energy_kJ_per_mol": 2}]}, "its_clusters_with_outer_waters": [{"hydrogen_bonds_given_to_the_outer_waters": 10, "hydrogen_bonds_taken_from_them": 9, "ωB97M-V_charge_on_them_e": 0.18, "B3LYP-D4_bonds_to_the_centre_Å": {"carboxyl O of C₄H₄O₆": [2.528, 2.56], "H₂O": [2.567, 2.583, 2.585, 2.613, 2.633, 2.635]}, "ωB97M-V_chemical_potential_less_that_with_no_outer_waters_kJ_per_mol": 1.0}], "the_first_cluster's_B3LYP-D4_atoms_Å": "Ce 0.000 0.000 0.000; O 0.951 -1.476 -1.820; C 2.118 -1.383 -2.325; O 3.169 -1.678 -1.713; C 2.206 -0.830 -3.749; O 3.284 -1.447 -4.424; C 2.400 0.714 -3.740; O 2.373 1.197 -5.067; C 1.338 1.383 -2.866; O 1.505 1.311 -1.604; O 0.352 1.899 -3.434; H 1.251 -1.045 -4.256; H 3.396 0.925 -3.324; O 0.910 1.808 1.608; O -0.365 -1.579 2.049; O -1.995 -1.488 -0.690; O 2.340 -0.910 0.800; O -1.367 1.681 -1.377; O -2.002 0.821 1.500; H 3.326 -1.076 -5.320; H 1.447 1.421 -5.273; H 1.893 1.755 1.704; H 0.540 1.567 2.489; H 0.259 -2.338 2.134; H -1.274 -1.929 2.105; H -1.853 -2.393 -1.079; H -2.518 -1.649 0.132; H 2.797 -1.209 -0.022; H 2.895 -0.196 1.193; H -0.884 1.835 -2.228; H -2.268 1.342 -1.605; H -1.587 0.887 2.393; H -2.436 1.698 1.353; O -3.645 0.323 -1.962; H -4.415 0.468 -1.392; H -3.163 -0.436 -1.555; O -3.011 3.351 1.318; H -3.653 3.525 0.612; H -2.150 3.688 0.967; O -1.630 -4.008 -1.597; H -2.255 -4.606 -1.161; H -0.755 -4.173 -1.163; O 3.585 1.348 1.685; H 4.257 1.558 2.349; H 3.930 1.649 0.797; O 4.122 1.965 -0.837; H 3.205 1.742 -1.114; H 4.669 1.232 -1.208; O 0.896 -4.029 -0.623; H 1.150 -3.954 0.320; H 0.978 -3.112 -0.964; O -3.186 -1.604 1.757; H -3.024 -0.632 1.777; H -4.122 -1.742 1.964; O 5.482 -0.209 -1.903; H 6.103 -0.619 -1.282; H 4.696 -0.807 -1.911; O -1.035 0.877 6.376; H -1.939 0.591 6.584; H -0.473 0.354 6.968; O -0.406 0.679 3.710; H -0.623 0.697 4.671; H -0.291 -0.255 3.441; O -0.523 3.818 0.231; H 0.054 3.262 0.798; H -0.826 3.178 -0.449; O 1.717 -3.295 1.962; H 2.236 -3.658 2.695; H 2.174 -2.471 1.667"}], "run_times": ["a search by a learned potential (OrbMol-v2, with a cheap continuum), with single points by B3LYP-D4 in C-PCM water in PySCF, 2 runs (33 to 39 atoms): 1,486 to 2,096 s each on 16 vCPUs (AMD EPYC, Intel Xeon).", "relaxation of the likeliest forms by B3LYP-D4 in C-PCM water, in PySCF, 6 runs (33 to 42 atoms): 2,016 to 4,734 s each on 16 vCPUs (AMD EPYC, Intel Xeon).", "a search by a learned potential (OrbMol-v2, with a cheap continuum), with single points and forces by B3LYP-D4 in C-PCM water in PySCF, 4 runs (36 to 42 atoms): 2,387 to 4,167 s each on 16 vCPUs (AMD EPYC, Intel Xeon).", "a search by a learned potential (OrbMol-v2, with a cheap continuum and a closed-shell stand-in for the centre), with single points and forces by B3LYP-D4 in C-PCM water in PySCF, 2 runs (39 atoms): 3,633 to 4,609 s each on 16 vCPUs (AMD EPYC, Intel Xeon).", "a search by a learned potential (OrbMol-v2, with a cheap continuum), with single points by B3LYP-D4 in C-PCM water in PySCF (3 atoms): 18 s on 8 vCPUs (AMD EPYC).", "relaxation of the likeliest forms by B3LYP-D4 in C-PCM water, in PySCF (3 atoms): 17 s on 4 vCPUs (AMD EPYC).", "vibrations by B3LYP-D4 in C-PCM water, in PySCF, 2 runs (2 to 3 atoms): 5 to 7 s each on 4 vCPUs (AMD EPYC).", "def2-TZVPD single points in PySCF, in four functionals in SMD water, and in ωB97M-V also in C-PCM and a vacuum, 2 runs (2 to 3 atoms): 5 to 11 s each on 4 vCPUs (AMD EPYC).", "def2-TZVPD single points in PySCF, in four functionals in SMD water, and in ωB97M-V also in C-PCM and a vacuum, 17 runs (33 to 39 atoms): 930 to 2,266 s each on 16 vCPUs (AMD EPYC, Intel Xeon).", "def2-TZVPD single points in PySCF, in four functionals in SMD water, and in ωB97M-V also in C-PCM and a vacuum, 12 runs (24 to 30 atoms): 1,089 to 2,179 s each on 8 vCPUs (AMD EPYC, Intel Xeon).", "vibrations by B3LYP-D4 in C-PCM water, in PySCF, 8 runs (30 to 36 atoms): 800 to 1,876 s each on 32 vCPUs (AMD EPYC, Intel Xeon).", "a search of outer waters by a learned potential (OrbMol-v2, with a cheap continuum), 4 runs (69 to 72 atoms): 1,276 to 2,735 s each on 32 vCPUs (AMD EPYC, Intel Xeon).", "relaxation with outer waters by B3LYP-D4 in C-PCM water, in PySCF, 8 runs (69 to 72 atoms): 2,174 to 6,445 s each on 32 vCPUs (AMD EPYC, Intel Xeon).", "a search of outer waters by a learned potential (OrbMol-v2, with a cheap continuum), with a closed-shell stand-in for the centre, 4 runs (69 to 72 atoms): 1,686 to 3,416 s each on 32 vCPUs (AMD EPYC, Intel Xeon).", "def2-TZVPD single points in PySCF, in three functionals in SMD water, 4 runs (69 to 72 atoms): 1,687 to 2,370 s each on 60 vCPUs (AMD EPYC, Intel Xeon).", "vibrations with outer waters by B3LYP-D4 in C-PCM water, in PySCF, 15 runs (69 atoms): 2,576 to 5,349 s each on 32 vCPUs (AMD EPYC, Intel Xeon).", "relaxation of the likeliest forms by B3LYP-D4 in C-PCM water, in PySCF, 3 runs (36 to 39 atoms): 3,370 to 4,875 s each on 32 vCPUs (AMD EPYC).", "a search by a learned potential (OrbMol-v2, with a cheap continuum and a closed-shell stand-in for the centre), with single points by B3LYP-D4 in C-PCM water in PySCF (39 atoms): 4,145 s on 16 vCPUs (AMD EPYC).", "a search for forms with more bound waters by a learned potential (OrbMol-v2, with a cheap continuum), with single points by B3LYP-D4 in C-PCM water in PySCF (36 atoms): 351 s on 16 vCPUs (Intel Xeon).", "relaxation by B3LYP-D4 in C-PCM water, in PySCF (2 atoms): 17 s on 4 vCPUs (AMD EPYC)."]}